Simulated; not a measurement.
{"formula": "Ca4LaTe5", "space_group": "I4/mmm", "property": "orbital make-up of the electronic states", "method": {"name": "r²SCAN+rVV10, with Löwdin's projections of the states", "program": "our DFT code", "known_error": "In our tests on 61 crystals, our DFT code and VASP agreed within 0.05 eV on a centre and 1 point on a share nine times in ten, but another choice of orbitals often changes a share by 10 to 60% of itself, and typically moves a centre by 0.1 eV, or by 0.3 for an early metal's d and 0.7 for a metal's p."}, "notes": ["Our DFT code projects the states on free atoms' orbitals, made orthogonal by Löwdin's method, and our own script averages over energy, so counts and shares are approximate.", "A shell's centre is the mean energy of the middle 80% of its filled states, over all its element's atoms, and its marks are the means around their 10% and 90% points. Its count includes its share of the bonds, so a formally empty shell has one too.", "Energies are from the Fermi level, and states are counted down to −12 eV, or −17 for La 5d, Te 5s and Te 5p. A shell may have gaps between its marks, so its centre is a mean and needn't be a level. Weight in a distant band can pull a mark far out, and the centre too.", "Densities of states are of both spins, and are converged to about 5%, except beside narrow peaks and in dips. Those at the Fermi level are averaged over about 0.1 eV, so beside a steep edge they take in its tail.", "The rest of the states lies in shells that aren't named, such as most elements' outer s, or in no orbital, as between the atoms. Most metals' empty p shells aren't projected on, so their neighbours' counts and shares take in part of that weight.", "The empty d shell of Ca is projected on for the shares, and not for the counts.", "The d shells of Ca and La are wide enough to take in part of the neighbours' states, so their weight in the filled states and at the Fermi level can be too high.", "The f shell of La is empty in the free atom, so its count is mixed in from other states, and its weight in the filled states and at the Fermi level depends much on the projection.", "These states are calculated without spin–orbit coupling, which would split Te 5p."], "values": {"filled_shells": {"La 5d": {"electrons_per_atom": 2.3, "centre_eV": null, "lower_mark_eV": null, "upper_mark_eV": -0.2}, "La 4f": {"electrons_per_atom": 0.2, "centre_eV": -2.61, "lower_mark_eV": -4.3, "upper_mark_eV": -0.2}, "Te 5s": {"electrons_per_atom": 1.8, "centre_eV": -12.06, "lower_mark_eV": -12.4, "upper_mark_eV": -11.8}, "Te 5p": {"electrons_per_atom": 5.2, "centre_eV": -3.66, "lower_mark_eV": -4.8, "upper_mark_eV": -2.8}}, "states_at_the_fermi_level_per_eV_per_atom": 0.19, "mean_states_per_eV_per_atom_in_ranges_from_the_fermi_level": {"−1.5 to 0 eV": 0.067, "−0.3 to 0 eV": 0.18, "0 to 0.3 eV": 0.23, "0 to 1.5 eV": 1.1}, "shares_at_the_fermi_level_percent": {"La 5d": 53, "Ca 3d": 26, "La 4f": 8, "Te 5p": 7, "the rest": 7}, "states_at_the_fermi_level_per_eV_per_atom_of_its_element": {"Ca 3d": 0.12, "La 5d": 1.01, "La 4f": 0.15, "Te 5s": 0.001, "Te 5p": 0.025}}, "structure": {"cell": {"a": 4.503, "c": 31.903}, "sites": [["Ca", "4e", 0, 0, 0.2009], ["Ca", "4e", 0, 0, 0.3993], ["La", "2a", 0, 0, 0], ["Te", "2b", 0, 0, 0.5], ["Te", "4e", 0, 0, 0.1017], ["Te", "4e", 0, 0, 0.3001]], "relaxed_in": "r²SCAN+rVV10", "starting_structure": "a calculated one from the Alexandria database"}, "ground_state": {"method": "r²SCAN+rVV10", "program": "our DFT code", "energy_above_hull_meV_per_atom": 18, "magnetic_order": "none"}, "notes_on_the_results": {"notes": ["Part of La 5d lies far down, among the s bands, which pull its lower mark down to −9.1 eV, and can pull its centre too, which comes out at −3.35 eV, so neither is given as a value.", "Within 1.5 eV of the Fermi level the density of states, per eV and atom and averaged over about 0.1 eV, is highest (3.38) at +1.40 eV. Unaveraged, it is under 0.002, as in a gap or a very light band, from about −1.99 to −1.24 eV."]}, "run_times": {"this_property": ["Our DFT code, r²SCAN+rVV10 single point with density of states, 2 runs (10 atoms, 8×8×8 k-mesh, 15×15×15 k-mesh for the density of states): 50 to 58 s each on 16 vCPUs (AMD EPYC).", "Of these, the runs added for the analysis of the shells (methods run: r²SCAN+rVV10) used 13 vCPU-minutes.", "Of these, the runs added for the analysis of the Fermi level (methods run: r²SCAN+rVV10) used 15 vCPU-minutes.", "A calculation may also rest on runs that weren't added for it."]}}